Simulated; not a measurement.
{"formula": "Ag3Au12Al", "space_group": "P4/mmm", "property": "plasma frequency and Fermi velocity", "method": {"name": "r²SCAN", "program": "The DFT code and BoltzTraP2 26.3.1", "known_error": "In our tests on 28 metals, its plasma frequencies missed the measured ones by 13% in the median and were mostly too high, most of all in the magnets Fe and FeSn, at 1.7 and 2.6 times the measured."}, "notes": ["BoltzTraP2 interpolated the bands from 1224 irreducible k-points. The sums over the Fermi surface are at 300 K, without spin–orbit coupling. The plasma frequency is Drude's, unscreened. All electrons are taken to have one mean free path λ, which isn't calculated. Correlations that make electrons heavier are left out."], "structure": {"cell": {"a": 4.113, "c": 16.315}, "sites": [["Ag", "1a", 0, 0, 0], ["Ag", "2g", 0, 0, 0.2515], ["Au", "1c", 0.5, 0.5, 0], ["Au", "1d", 0.5, 0.5, 0.5], ["Au", "2h", 0.5, 0.5, 0.2522], ["Au", "4i", 0, 0.5, 0.1259], ["Au", "4i", 0, 0.5, 0.38], ["Al", "1b", 0, 0, 0.5]], "relaxed_in": "r²SCAN", "starting_structure": "a calculated one from the Alexandria database"}, "values": {"plasma_frequency_eV": 7.01, "rms_fermi_velocity_1e5_m_per_s": 10.8, "resistivity_times_mean_free_path_1e-16_ohm_m2": 11.2, "lowest_plasma_frequency_eV": 6.79, "highest_plasma_frequency_eV": 7.12, "resistivity_times_mean_free_path_along_best_axis_1e-16_ohm_m2": 10.8, "resistivity_times_mean_free_path_along_worst_axis_1e-16_ohm_m2": 12.3}, "ground_state": {"method": "r²SCAN", "program": "dft", "energy_above_hull_meV_per_atom": 19, "magnetic_order": "none"}, "notes_on_the_results": {"notes": ["The plasma frequency is 7.12 eV in the ab plane and 6.79 along c, with a root mean square of 7.01. On their own k-mesh, these sums have 0.28 states per eV and atom at the Fermi level.", "The resistivity times λ is 10.8 × 10⁻¹⁶ Ω m² in the ab plane and 12.3 along c, with a harmonic mean of 11.2."]}, "run_times": {"this_property": ["r²SCAN single point with band energies, 11 runs (16 atoms, 196 k-points): from 14 s (bands at 40 k-points) to 1.7 min (bands at 320 k-points) on 16 vCPUs, summing to 9.2 min.", "BoltzTraP2, band interpolation and Boltzmann transport, 5 runs (16 atoms, 10 bands): from 10 s (40 irreducible k-points) to 18 s (1,224 irreducible k-points) on 4 vCPUs (AMD EPYC), summing to 69 s.", "Together these used 2.5 vCPU-hours."]}}